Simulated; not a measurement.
{"material": "amorphous SiO₂/largely crystalline HfO₂ with an oxide layer of 75% Y and 25% Eu", "family": "dipole layers between amorphous silica and largely crystalline hafnia", "design": {"dopant": "Y", "codopant": "Eu", "share": 25}, "added_cations_1e14_per_cm2": {"Eu": 1.81, "Y": 5.44}, "method": "Learned potentials made this structure. NEP89 quenched the two films, and PET-MAD relaxed them, and then, with every mass set to 25 u, melted the middle of the stack at 5000 K, held it at 3200 K for 4.5 ps, cooled it to 1400 K in 9 ps and then to 100 K, and relaxed it. r²SCAN in VASP at 420 eV (PAW, Γ point, dipole correction) then relaxed it for up to 12 steps, towards 0.12 eV/Å. Atoms tagged 0 stayed where the potentials put them, and those tagged 2 moved as one body. A threshold shift is the vacuum step of a blank, which is the same stack with a layer of HfO₂, less this stack's. The learned potential is poor for open 4f shells, so it melted Y in place of Eu, and only the DFT relaxation tells the two apart. There Eu is trivalent, with its 4f electrons held in the core, so their levels are left out of the gap. Our DFT code has no PAW file of Eu, Gd or Yb with 4f in the core, so VASP calculated these cells. The undoped ones are our DFT code's.", "check_against_measurements": "This method missed its check: for six elements, differences between mean shifts were 0.32 V off, where 0.25 was allowed and predicting no change gives 0.44. That supports a large change's direction, and not its size. The other quantities are unchecked. No measured shift was compared for Eu. Measured with Y alone, in other stacks: −0.14 V for 0.1 nm of its oxide, and −0.22 V for 0.7 nm (Zheng et al., IEEE Transactions on Electron Devices, 2022).", "limits": "There is no silicon channel, gate metal or fixed charge, and the layer was put at the interface by hand. The potentials have no explicit long-range electrostatics. PET-MAD's energies favour large dipoles more than r²SCAN's do, so it probably exaggerates differences between layers. The slab's free faces can set its gap. The melt's height is fixed by an assumed volume for each oxide, which the added thickness mostly repeats.", "note": "This is one small glass. Its step scatters from glass to glass by 0.6 to 1.2 V, depending on the layer, so only the mean of many is a prediction. A state's shares are of its weight inside VASP's PAW spheres, and another division would give other shares.", "zero_of_the_shifts": "The blank only adds HfO₂ to HfO₂, which should shift nothing, yet its vacuum step lies 0.26 ± 0.05 V from that of the stack with no layer, for an unknown cause. So the zero of these shifts is unsure by about that much, and those from the blank were mostly more negative than the measured ones.", "threshold_shift_of_all_cells_V": {"mean": -0.601, "standard_error": 0.073, "cells": 128, "mean_from_the_stack_with_no_layer": -0.336}, "r2SCAN": {"vacuum_step_hafnia_less_silica_eV": 0.283, "slab_gap_eV": 3.757, "highest_filled_state_shares": {"O": 0.95, "Si": 0.0, "Hf": 0.05, "Y": 0.0, "Eu": 0.0}, "lowest_empty_state_shares": {"O": 0.5, "Si": 0.32, "Hf": 0.01, "Y": 0.14, "Eu": 0.03}, "threshold_shift_V": -1.711, "largest_force_left_eV_per_angstrom": 0.079, "dopants": {"Eu": {"effective_coordination_number": 5.21, "oxygen_bond_angstrom": 2.257, "share_of_its_oxygens_on_Si": 0.56, "share_of_its_oxygens_on_Hf": 0.44}, "Y": {"effective_coordination_number": 5.44, "oxygen_bond_angstrom": 2.272, "share_of_its_oxygens_on_Si": 0.39, "share_of_its_oxygens_on_Hf": 0.61}}, "Si_O_Si_bridges": 43, "oxygens_on_one_Si": 10, "O_O_bonds": 0}, "structure_from_the_learned_potentials": {"cell_angstrom": [10.5, 10.5, 29.0], "elements": "O Si Si Si O O O Si O O O Si Si O Si O Si Si Si O Si O O Si O O O Si Si O O O O O Si O O Si O O Si O O O O Si O O Si O O O O Si O Si O O O Si Si O O Si O O O O O O O O O O O O O O O Hf O O O Hf O O O Hf O O Hf O Hf O O O O Hf O O O Hf O O Hf O O Hf Hf Hf O O O Hf O Hf O O O O O Hf Hf Hf Hf O O O Hf Hf O O Hf O O O Hf Hf Hf O Hf O O O O Y O O O O Eu Y O Y O Y O O Y Y O O O Eu", "tags": "00111100000110111001000110100110001110100111110011010100111110001101111012212111111212121221211121122221122121122121221212122111122212221121222111111111111111111111", "positions_angstrom": [[3.377, 3.662, 5.757], [4.443, 4.417, 6.741], [7.407, 6.824, 8.749], [8.286, 3.869, 13.456], [8.138, 9.741, 13.311], [1.327, 7.132, 12.203], [4.053, 10.207, 8.206], [3.452, 9.07, 7.203], [10.32, 10.194, 5.571], [0.429, 7.787, 6.854], [9.6, 4.135, 7.069], [4.325, 0.783, 12.076], [5.149, 0.306, 9.195], [0.727, 4.237, 5.113], [6.463, 6.082, 13.424], [5.166, 1.883, 9.092], [0.519, 8.108, 11.2], [1.226, 7.245, 8.202], [0.24, 4.218, 8.187], [1.154, 5.386, 14.082], [5.361, 7.169, 6.685], [0.87, 9.965, 8.026], [9.397, 2.346, 5.08], [7.995, 8.598, 12.194], [0.789, 1.222, 9.953], [4.699, 8.564, 6.299], [6.782, 3.779, 9.58], [9.644, 3.925, 5.482], [10.428, 0.563, 8.701], [1.218, 9.558, 11.435], [9.112, 0.016, 9.434], [4.219, 6.012, 6.618], [7.773, 5.666, 7.713], [6.551, 6.678, 5.693], [1.231, 0.662, 11.434], [3.451, 4.012, 13.259], [9.689, 4.063, 9.527], [0.819, 9.331, 6.526], [7.312, 2.82, 14.235], [2.749, 7.837, 8.041], [1.814, 3.294, 5.96], [7.304, 9.235, 10.883], [2.732, 1.243, 11.863], [9.772, 3.598, 14.016], [6.986, 7.424, 12.67], [1.263, 6.984, 13.833], [6.019, 4.172, 6.348], [0.948, 5.666, 8.299], [7.827, 9.557, 9.4], [8.289, 8.18, 8.688], [9.992, 1.498, 7.447], [9.49, 8.124, 11.736], [1.41, 1.772, 5.55], [5.17, 3.444, 9.402], [2.364, 9.515, 6.075], [7.235, 5.285, 6.203], [5.831, 4.88, 12.503], [7.807, 5.361, 13.996], [0.648, 7.733, 9.653], [8.181, 4.416, 10.225], [4.696, 3.756, 12.268], [4.112, 3.984, 8.266], [5.928, 7.349, 8.213], [10.37, 1.303, 5.866], [4.319, 3.894, 10.704], [0.352, 1.181, 12.692], [1.483, 3.366, 7.558], [6.585, 10.268, 8.686], [4.759, 10.485, 10.736], [8.338, 3.911, 11.783], [5.532, 1.511, 16.198], [8.346, 4.826, 5.087], [3.267, 1.409, 17.976], [3.431, 5.359, 22.103], [10.429, 0.108, 22.1], [8.763, 1.383, 20.291], [6.929, 7.887, 21.912], [3.406, 6.822, 18.267], [5.067, 4.853, 16.554], [3.351, 8.103, 19.828], [5.162, 6.765, 20.265], [1.691, 1.344, 20.295], [6.865, 6.869, 18.264], [10.43, 3.885, 23.488], [10.478, 1.158, 18.162], [8.678, 2.592, 23.86], [6.568, 4.259, 18.79], [1.68, 1.222, 22.382], [1.675, 8.878, 19.038], [5.179, 7.844, 23.868], [3.431, 3.884, 23.485], [10.368, 6.203, 18.422], [5.182, 1.221, 22.382], [3.622, 9.244, 16.602], [1.674, 6.665, 20.294], [7.575, 1.847, 17.963], [3.428, 2.633, 21.899], [8.802, 10.473, 17.887], [5.231, 1.777, 20.147], [1.684, 5.032, 23.919], [3.43, 0.106, 22.096], [8.68, 6.477, 22.4], [1.679, 2.591, 23.853], [0.805, 3.494, 17.842], [1.824, 5.288, 18.75], [8.68, 10.288, 23.916], [10.431, 5.361, 22.107], [6.86, 8.326, 19.695], [10.429, 9.141, 23.495], [1.568, 1.618, 16.961], [10.014, 8.807, 17.623], [5.18, 2.59, 23.854], [10.422, 2.637, 21.901], [8.428, 5.464, 18.662], [5.18, 5.031, 23.918], [10.327, 7.996, 19.587], [10.421, 7.888, 21.913], [8.677, 7.845, 23.874], [6.902, 9.768, 18.188], [6.929, 2.635, 21.9], [3.71, 4.275, 18.919], [8.679, 1.225, 22.385], [7.175, 2.543, 19.765], [5.182, 6.473, 22.396], [6.931, 3.884, 23.488], [8.593, 6.773, 20.258], [8.681, 0.31, 15.839], [4.874, 9.279, 19.371], [5.107, 10.387, 17.365], [3.43, 9.14, 23.491], [6.932, 5.36, 22.104], [1.681, 10.287, 23.913], [0.032, 2.555, 19.746], [5.179, 10.287, 23.914], [1.677, 7.845, 23.866], [8.682, 5.033, 23.92], [5.124, 5.675, 18.426], [3.313, 2.487, 19.789], [6.93, 9.139, 23.494], [1.586, 3.856, 20.159], [1.68, 6.474, 22.396], [6.931, 0.107, 22.1], [3.428, 7.885, 21.911], [8.912, 3.872, 19.754], [2.68, 7.371, 14.56], [0.048, 4.607, 16.026], [1.223, 0.006, 15.839], [5.27, 6.547, 14.394], [8.734, 9.237, 19.762], [0.232, 7.982, 14.59], [6.767, 0.623, 14.562], [6.725, 3.344, 16.507], [6.036, 9.497, 15.754], [1.308, 3.185, 13.322], [4.687, 10.359, 13.333], [10.106, 10.13, 14.4], [1.809, 5.77, 16.662], [1.679, 2.943, 15.387], [1.579, 8.395, 16.769], [3.422, 5.266, 15.197], [5.156, 2.171, 12.38], [8.534, 4.66, 16.81], [7.809, 6.04, 10.143], [4.493, 8.623, 14.66]]}, "structure_after_r2SCAN": {"cell_angstrom": [10.5, 10.5, 29.0], "elements": "O Si Si Si O O O Si O O O Si Si O Si O Si Si Si O Si O O Si O O O Si Si O O O O O Si O O Si O O Si O O O O Si O O Si O O O O Si O Si O O O Si Si O O Si O O O O O O O O O O O O O O O Hf O O O Hf O O O Hf O O Hf O Hf O O O O Hf O O O Hf O O Hf O O Hf Hf Hf O O O Hf O Hf O O O O O Hf Hf Hf Hf O O O Hf Hf O O Hf O O O Hf Hf Hf O Hf O O O O Y O O O O Eu Y O Y O Y O O Y Y O O O Eu", "tags": "00111100000110111001000110100110001110100111110011010100111110001101111012212111111212121221211121122221122121122121221212122111122212221121222111111111111111111111", "positions_angstrom": [[3.377, 3.662, 5.757], [4.443, 4.417, 6.741], [7.41, 6.821, 8.752], [8.383, 3.905, 13.407], [8.257, 9.732, 13.261], [1.412, 7.147, 12.142], [4.053, 10.207, 8.206], [3.452, 9.07, 7.203], [10.32, 10.194, 5.571], [0.429, 7.787, 6.854], [9.6, 4.135, 7.069], [4.387, 0.795, 12.027], [5.193, 0.317, 9.136], [0.727, 4.237, 5.113], [6.537, 6.074, 13.341], [5.234, 1.889, 8.964], [0.541, 8.102, 11.185], [1.226, 7.245, 8.202], [0.24, 4.218, 8.187], [1.224, 5.39, 14.0], [5.361, 7.169, 6.685], [0.87, 9.965, 8.026], [9.397, 2.346, 5.08], [8.048, 8.591, 12.162], [0.797, 1.24, 9.932], [4.699, 8.564, 6.299], [6.808, 3.774, 9.552], [9.644, 3.925, 5.482], [10.428, 0.563, 8.701], [1.185, 9.577, 11.413], [9.118, 0.008, 9.419], [4.219, 6.012, 6.618], [7.773, 5.666, 7.713], [6.551, 6.678, 5.693], [1.263, 0.679, 11.411], [3.55, 4.002, 13.225], [9.706, 4.06, 9.51], [0.819, 9.331, 6.526], [7.362, 2.923, 14.192], [2.749, 7.837, 8.041], [1.814, 3.294, 5.96], [7.337, 9.226, 10.853], [2.791, 1.225, 11.792], [9.858, 3.608, 13.968], [6.978, 7.468, 12.63], [1.361, 6.988, 13.776], [6.019, 4.172, 6.348], [0.948, 5.666, 8.299], [7.842, 9.545, 9.373], [8.301, 8.167, 8.652], [9.992, 1.498, 7.447], [9.505, 8.034, 11.681], [1.41, 1.772, 5.55], [5.201, 3.429, 9.37], [2.364, 9.515, 6.075], [7.235, 5.285, 6.203], [5.921, 4.887, 12.384], [7.935, 5.427, 13.855], [0.655, 7.749, 9.632], [8.2, 4.408, 10.209], [4.779, 3.756, 12.226], [4.112, 3.984, 8.266], [5.928, 7.349, 8.213], [10.37, 1.303, 5.866], [4.345, 3.851, 10.671], [0.417, 1.223, 12.672], [1.483, 3.366, 7.558], [6.612, 10.244, 8.623], [4.843, 10.523, 10.681], [8.399, 3.881, 11.738], [5.63, 1.574, 16.164], [8.346, 4.826, 5.087], [3.375, 1.491, 17.881], [3.555, 5.475, 21.964], [10.554, 0.224, 21.961], [8.883, 1.48, 20.154], [7.054, 8.002, 21.774], [3.521, 6.901, 18.148], [5.164, 4.908, 16.501], [3.466, 8.177, 19.709], [5.275, 6.874, 20.143], [1.812, 1.464, 20.167], [6.972, 6.962, 18.16], [10.555, 4.001, 23.35], [10.597, 1.235, 18.07], [8.803, 2.708, 23.721], [6.687, 4.366, 18.703], [1.804, 1.338, 22.244], [1.79, 8.958, 18.933], [5.304, 7.96, 23.729], [3.555, 4.0, 23.346], [10.484, 6.291, 18.318], [5.306, 1.337, 22.244], [3.724, 9.31, 16.539], [1.803, 6.765, 20.169], [7.721, 1.956, 17.867], [3.553, 2.749, 21.76], [8.904, 10.581, 17.865], [5.352, 1.893, 20.012], [1.808, 5.148, 23.78], [3.554, 0.222, 21.958], [8.804, 6.593, 22.261], [1.804, 2.707, 23.714], [0.938, 3.548, 17.759], [1.942, 5.369, 18.664], [8.805, 10.404, 23.778], [10.555, 5.477, 21.968], [6.984, 8.41, 19.589], [10.553, 9.257, 23.356], [1.678, 1.665, 16.886], [10.128, 8.914, 17.531], [5.304, 2.706, 23.716], [10.547, 2.753, 21.763], [8.537, 5.562, 18.559], [5.305, 5.146, 23.779], [10.44, 8.086, 19.471], [10.545, 8.004, 21.775], [8.802, 7.961, 23.736], [7.015, 9.88, 18.139], [7.053, 2.75, 21.761], [3.829, 4.38, 18.84], [8.804, 1.34, 22.246], [7.302, 2.657, 19.655], [5.307, 6.589, 22.257], [7.056, 4.0, 23.349], [8.704, 6.883, 20.129], [8.781, 0.383, 15.791], [4.97, 9.367, 19.261], [5.204, 10.447, 17.315], [3.554, 9.256, 23.353], [7.056, 5.476, 21.966], [1.806, 10.403, 23.775], [0.149, 2.652, 19.634], [5.303, 10.402, 23.776], [1.802, 7.961, 23.728], [8.806, 5.148, 23.782], [5.238, 5.767, 18.334], [3.436, 2.592, 19.678], [7.055, 9.255, 23.355], [1.697, 3.963, 20.055], [1.805, 6.59, 22.258], [7.055, 0.222, 21.961], [3.552, 8.0, 21.772], [9.032, 3.971, 19.627], [2.777, 7.355, 14.498], [0.14, 4.656, 15.971], [1.349, 0.06, 15.759], [5.355, 6.457, 14.344], [8.857, 9.329, 19.663], [0.33, 7.995, 14.518], [6.859, 0.689, 14.494], [6.821, 3.424, 16.45], [6.154, 9.548, 15.746], [1.399, 3.206, 13.29], [4.736, 10.372, 13.276], [10.196, 10.143, 14.408], [1.906, 5.809, 16.584], [1.804, 2.995, 15.329], [1.696, 8.437, 16.699], [3.5, 5.238, 15.167], [5.244, 2.171, 12.322], [8.627, 4.755, 16.716], [7.816, 6.032, 10.134], [4.637, 8.597, 14.606]]}, "run_times": ["melt and quench of 2 cells with the learned potential PET-MAD, 64 runs (164 atoms): 2,312 to 5,777 s each on 4 vCPUs (AMD EPYC, Intel Xeon).", "r²SCAN relaxation in VASP, 128 runs (164 atoms): 1,114 to 4,416 s each on 16 vCPUs (AMD EPYC, Intel Xeon).", "HSE06 single point in VASP, 4 runs (164 atoms): 1,417 to 2,151 s each on 16 vCPUs (AMD EPYC)."]}